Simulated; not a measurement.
{"formula": "PtAg2Au5", "space_group": "Pbam", "property": "Mössbauer parameters", "of": {"nucleus": "197Au"}, "method": {"name": "r²SCAN", "program": "dft", "known_error": "Those of linear gold(I) were 11 to 38% too small, and those of square-planar gold(III) up to 1.9 mm/s off, most of all where the measured one is near zero."}, "notes": ["Spin–orbit coupling is left out, which can move the gradients at and beside Pt and Au. In our tests it moved some heavy elements' by next to nothing, and Bi's in Bi₂Se₃ by over half."], "values": {"sites": {"Au1": {"isomer_shift_mm_per_s": null, "quadrupole_splitting_mm_per_s": -0.91, "Vzz_1e21_V_per_m2": -8.08, "asymmetry": 0.6, "Vzz_axis": "at 71° to its shortest bond (to Ag)"}, "Au2": {"isomer_shift_mm_per_s": null, "quadrupole_splitting_mm_per_s": -0.69, "Vzz_1e21_V_per_m2": -6.1, "asymmetry": 0.66, "Vzz_axis": "at 26° to its shortest bond (to Pt)"}, "Au3": {"isomer_shift_mm_per_s": null, "quadrupole_splitting_mm_per_s": -0.72, "Vzz_1e21_V_per_m2": -6.3, "asymmetry": 0.71, "Vzz_axis": "along c"}}}, "structure": {"cell": {"a": 5.777, "b": 11.53, "c": 4.104}, "sites": [["Pt", "2a", 0, 0, 0], ["Ag", "4h", 0.2449, 0.3748, 0.5], ["Au", "2c", 0, 0.5, 0], ["Au", "4g", 0.0073, 0.7517, 0], ["Au", "4h", 0.2408, 0.1223, 0.5]], "relaxed_in": "r²SCAN", "starting_structure": "a calculated one from the Alexandria database"}, "ground_state": {"method": "r²SCAN", "program": "dft", "energy_above_hull_meV_per_atom": 5, "magnetic_order": "none"}, "notes_on_the_results": {"notes": ["The parameters are for atoms at rest. Velocities are for the γ ray of 77.3 keV. The splitting has the sign of eQVzz, for the ground level's tabulated quadrupole moment Q of +547 mb (Stone, IAEA, INDC(NDS)-0833, 2021). A site's number counts its element's sites in the structure's order.", "At Au1 the isomer shift comes out as −0.12 mm/s.", "At Au2 the isomer shift comes out as −0.19 mm/s.", "At Au3 the isomer shift comes out as −0.05 mm/s.", "By Löwdin's projections in the DFT code, Au1's d orbitals hold 9.76 electrons, and dxy + dx²−y² − (dxz + dyz)/2 − dz² is +0.02, with z along the axis of Vzz; Au2's d orbitals hold 9.77 electrons, and dxy + dx²−y² − (dxz + dyz)/2 − dz² is +0.01, with z along the axis of Vzz; Au3's d orbitals hold 9.77 electrons, and dxy + dx²−y² − (dxz + dyz)/2 − dz² is +0.02, with z along the axis of Vzz. These counts move charge from anions to cations, so they compare only between sites with like neighbours, and to about 0.03 electron. A positive imbalance makes Vzz more positive, but uneven p orbitals, which aren't counted, often outweigh it.", "The isomer shift is against a source in Pt, from the density at the nucleus by a straight line that is fitted to the measured shifts of 12 sites. It misses those by nearly a fifth of their range, so the shift isn't given as a value."]}, "run_times": {"this_property": ["r²SCAN single point with electric field gradients (16 atoms, 704 k-points): 3.6 min on 4 vCPUs (Intel Xeon).", "r²SCAN single point with electric field gradients on a coarser k-mesh as a check (16 atoms, 324 k-points): 84 s on 4 vCPUs (Intel Xeon).", "r²SCAN single point (16 atoms, 324 k-points): 15 s on 16 vCPUs (AMD EPYC).", "Together these used 24 vCPU-minutes."]}}